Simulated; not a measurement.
{"material": "amorphous Zr₀.₈Hf₀.₂O₂ on Ga₂AsSb", "family": "amorphous insulators on silicon, germanium and other cubic channels", "design": {"channel": "Ga2AsSb", "host": "Zr", "guest": "Hf", "share": 0.2, "nitrogen": 0}, "what": "one periodic stack of amorphous Zr₀.₈Hf₀.₂O₂ and Ga₂AsSb(001), with two interfaces", "formula": "Ga48Hf9Zr36As20O102Sb20", "method": "A stack is periodic, with two abrupt interfaces on Ga₂AsSb(001), and has no native oxide, interlayer, hydrogen or fixed charge. Both of the channel's faces end in Ga. The insulator has just enough extra anions to take the electrons of the faces' cut bonds. The channel is an unstrained, ordered cell of eight atoms, and not a random alloy. The insulator was melted and quenched between the faces by the learned potential PET-MAD, with every mass set to 25 u, under restraints that keep the channel whole, its back bonds free of anions, the anions apart and the film unpolarised. Then r²SCAN relaxed it for up to about eight steps at one k-point, with the channel's inner planes held, and lined up the two sides by the potentials at their atoms. The insulator's edges are medians over 6 cells of the glass alone, which PET-MAD quenched and r²SCAN relaxed. They are from PBE0 with 1/ε∞ of exact exchange, in one snapshot of PET-MAD's zero-point and 300 K vibrations. The channel's edges are HSE06's at r²SCAN's lattice, with the valence edge raised as spin–orbit coupling raises r²SCAN's. The code is our DFT code, but for the channel's lattice and spin–orbit shift and the glass's ε∞, which are VASP's.", "check_against_measurements": {"summary": "This method failed its check, against internal photoemission from one group on 12 channels and photoemission from seven groups on silicon. Between channels, a change in the insulator's conduction edge over the channel's valence edge was 0.68 eV off (root mean square), where 0.5 was allowed and predicting no change gives 0.70. A change of insulator was 0.69 eV off for electrons, against 0.64, and 0.87 for holes, against 0.92. Without silica, both were about twice as far off as predicting no change. Against internal photoemission, the conduction edges of insulators other than silica lay 0.5 eV too low on silicon, on average, and 0.5 eV too high on germanium. Barriers for holes were 0.7 eV too high on average, and Al₂O₃'s and HfO₂'s on silicon 0.9 to 2.3 eV too high. Nine of the alloy channels weren't compared, SiGe among them. The channel's gap, which the barrier for electrons subtracts, is unchecked, as are the density, the permittivity and the bonds.", "properties": {}}, "caveats": ["The potential feels no long-range field, and it sets where the ions near the interface end up, and so the interface's dipole. Melting eight pairs again in r²SCAN moved their mean barriers by up to 0.7 eV, and the standard errors leave that out.", "A stack has a gap if r²SCAN gives it over 0.3 eV at its one k-point. The others are averaged in, and the mean is unsound if they are the majority.", "By our own rule, a cell is partly crystallised if its cations' strongest Bragg peak is over half a perfect crystal's. Glassy ones have 0.15 to 0.4 of it, and some lie between.", "The hybrid's gaps of these glasses can miss those of real films by about 2 eV either way. Silica's is 9.9 eV against a measured 8.9 (Afanas'ev and Stesmans, 2000)."], "this_stack": {"electron_barrier_ev": 2.039, "hole_barrier_ev": 3.082, "r2scan_gap_at_one_k_point_ev": 1.221}, "mean_of_all_stacks": {"electron_barrier_ev": 1.904, "hole_barrier_ev": 3.216, "percent_with_a_gap": 100.0}, "partly_crystallised": false, "strongest_bragg_peak_of_the_cations": 0.273, "mean_atom_of_the_channel_faces": {"bonds_to_insulator_anions": 2.062, "bonds_to_insulator_cations": 0.0, "bonds_along_the_face": 0.0, "share_with_under_four_bonds": 0.0}, "largest_force_left_ev_angstrom": 0.154, "quench_ps": 13.8, "structure_from_learned_potential": {"lattice_angstrom": [[11.814, 0.0, 0.0], [0.0, 11.814, 0.0], [0.0, 0.0, 30.686]], "sites_fractional": [["Ga", 0.9779, 0.9741, 0.4806], ["Ga", 0.2422, 0.2531, 0.4866], ["Ga", 0.9974, 0.4693, 0.4852], ["Ga", 0.2989, 0.8124, 0.4794], ["Ga", 0.512, 0.0086, 0.4648], ["Ga", 0.7587, 0.2798, 0.4803], ["Ga", 0.537, 0.5513, 0.4907], ["Ga", 0.7523, 0.7614, 0.4905], ["As", 0.1282, 0.3716, 0.4348], ["Sb", 0.3688, 0.144, 0.43], ["As", 0.1311, 0.8822, 0.436], ["Sb", 0.3796, 0.6342, 0.4379], ["As", 0.6225, 0.3903, 0.4376], ["Sb", 0.8732, 0.129, 0.4351], ["As", 0.6341, 0.8678, 0.432], ["Sb", 0.8865, 0.6302, 0.4411], ["Ga", 0.0099, 0.2493, 0.3858], ["Ga", 0.2407, 0.0064, 0.3852], ["Ga", 0.0132, 0.7492, 0.388], ["Ga", 0.2412, 0.5016, 0.3872], ["Ga", 0.5155, 0.2614, 0.3861], ["Ga", 0.7431, 0.0014, 0.3856], ["Ga", 0.5137, 0.7498, 0.3847], ["Ga", 0.7492, 0.5081, 0.3891], ["As", 0.125, 0.125, 0.3369], ["Sb", 0.375, 0.375, 0.3369], ["As", 0.125, 0.625, 0.3369], ["Sb", 0.375, 0.875, 0.3369], ["As", 0.625, 0.125, 0.3369], ["Sb", 0.875, 0.375, 0.3369], ["As", 0.625, 0.625, 0.3369], ["Sb", 0.875, 0.875, 0.3369], ["Ga", 0.0087, 0.0, 0.2887], ["Ga", 0.2413, 0.25, 0.2887], ["Ga", 0.0087, 0.5, 0.2887], ["Ga", 0.2413, 0.75, 0.2887], ["Ga", 0.5087, 0.0, 0.2887], ["Ga", 0.7413, 0.25, 0.2887], ["Ga", 0.5087, 0.5, 0.2887], ["Ga", 0.7413, 0.75, 0.2887], ["As", 0.125, 0.375, 0.2406], ["Sb", 0.375, 0.125, 0.2406], ["As", 0.125, 0.875, 0.2406], ["Sb", 0.375, 0.625, 0.2406], ["As", 0.625, 0.375, 0.2406], ["Sb", 0.875, 0.125, 0.2406], ["As", 0.625, 0.875, 0.2406], ["Sb", 0.875, 0.625, 0.2406], ["Ga", 0.0087, 0.25, 0.1925], ["Ga", 0.2413, 0.0, 0.1925], ["Ga", 0.0087, 0.75, 0.1925], ["Ga", 0.2413, 0.5, 0.1925], ["Ga", 0.5087, 0.25, 0.1925], ["Ga", 0.7413, 0.0, 0.1925], ["Ga", 0.5087, 0.75, 0.1925], ["Ga", 0.7413, 0.5, 0.1925], ["As", 0.125, 0.125, 0.1444], ["Sb", 0.375, 0.375, 0.1444], ["As", 0.125, 0.625, 0.1444], ["Sb", 0.375, 0.875, 0.1444], ["As", 0.625, 0.125, 0.1444], ["Sb", 0.875, 0.375, 0.1444], ["As", 0.625, 0.625, 0.1444], ["Sb", 0.875, 0.875, 0.1444], ["Ga", 0.0154, 0.9988, 0.0947], ["Ga", 0.2454, 0.2416, 0.094], ["Ga", 0.0151, 0.4998, 0.0948], ["Ga", 0.2374, 0.7488, 0.0949], ["Ga", 0.509, 0.9986, 0.0961], ["Ga", 0.7434, 0.2477, 0.0981], ["Ga", 0.5138, 0.5004, 0.0951], ["Ga", 0.744, 0.7422, 0.0943], ["As", 0.1275, 0.3679, 0.0451], ["Sb", 0.3835, 0.1193, 0.0438], ["As", 0.1318, 0.8756, 0.0441], ["Sb", 0.3691, 0.6189, 0.0465], ["As", 0.6422, 0.377, 0.0497], ["Sb", 0.8796, 0.1306, 0.0496], ["As", 0.6111, 0.8605, 0.0497], ["Sb", 0.8911, 0.6269, 0.0445], ["Ga", 0.9824, 0.2752, 0.9971], ["Ga", 0.2735, 0.9718, 0.9937], ["Ga", 0.9834, 0.7899, 0.9947], ["Ga", 0.2787, 0.4554, 0.0001], ["Ga", 0.5145, 0.2671, 0.0037], ["Ga", 0.748, 0.9811, 0.0148], ["Ga", 0.4653, 0.764, 0.9954], ["Ga", 0.7824, 0.4744, 0.9996], ["O", 0.1442, 0.615, 0.7409], ["Zr", 0.9181, 0.3369, 0.901], ["O", 0.1132, 0.221, 0.7293], ["Zr", 0.0345, 0.7765, 0.8662], ["O", 0.3463, 0.8337, 0.6156], ["O", 0.7372, 0.2515, 0.5393], ["O", 0.4114, 0.3765, 0.9854], ["O", 0.8904, 0.6817, 0.6927], ["O", 0.2624, 0.3254, 0.6918], ["O", 0.5091, 0.393, 0.6766], ["O", 0.0173, 0.1495, 0.6547], ["Zr", 0.3403, 0.4316, 0.8004], ["Zr", 0.2018, 0.4067, 0.573], ["O", 0.2786, 0.2711, 0.7942], ["O", 0.3125, 0.7848, 0.5391], ["O", 0.722, 0.4099, 0.7008], ["O", 0.9892, 0.2121, 0.8579], ["O", 0.5766, 0.19, 0.8529], ["O", 0.9776, 0.092, 0.7843], ["O", 0.0067, 0.9932, 0.5403], ["Zr", 0.3533, 0.4645, 0.6758], ["Zr", 0.47, 0.9022, 0.7756], ["Zr", 0.3845, 0.2348, 0.6072], ["Zr", 0.716, 0.8317, 0.8332], ["O", 0.094, 0.7355, 0.6447], ["O", 0.6778, 0.8009, 0.909], ["O", 0.4959, 0.3485, 0.8086], ["O", 0.6955, 0.4184, 0.7862], ["Zr", 0.5633, 0.3541, 0.7416], ["Zr", 0.8239, 0.8996, 0.9242], ["O", 0.9763, 0.793, 0.9344], ["O", 0.6633, 0.6296, 0.5076], ["Zr", 0.0875, 0.1144, 0.5774], ["O", 0.0409, 0.4562, 0.5471], ["O", 0.1522, 0.6723, 0.8889], ["O", 0.3048, 0.3492, 0.5277], ["Zr", 0.843, 0.3307, 0.7488], ["Zr", 0.4642, 0.8646, 0.9002], ["Zr", 0.8439, 0.5284, 0.6783], ["Zr", 0.1899, 0.517, 0.8844], ["O", 0.3826, 0.6235, 0.6505], ["O", 0.494, 0.5891, 0.5555], ["O", 0.137, 0.4618, 0.6367], ["O", 0.818, 0.8463, 0.6285], ["O", 0.1914, 0.2526, 0.6075], ["O", 0.8719, 0.3831, 0.5011], ["O", 0.9971, 0.3499, 0.7837], ["Zr", 0.2282, 0.9477, 0.8285], ["Zr", 0.617, 0.134, 0.5576], ["Zr", 0.4497, 0.7822, 0.6742], ["O", 0.3211, 0.8631, 0.873], ["O", 0.3819, 0.8771, 0.969], ["Zr", 0.0417, 0.5211, 0.7779], ["O", 0.022, 0.9327, 0.622], ["O", 0.4915, 0.7036, 0.938], ["O", 0.966, 0.6147, 0.8231], ["O", 0.3608, 0.4838, 0.8633], ["Hf", 0.1915, 0.8998, 0.6463], ["O", 0.1067, 0.8188, 0.8045], ["O", 0.7661, 0.7305, 0.7845], ["Hf", 0.1843, 0.777, 0.7469], ["Zr", 0.6588, 0.9152, 0.6214], ["O", 0.946, 0.2237, 0.5839], ["O", 0.6924, 0.5654, 0.6425], ["O", 0.9132, 0.5162, 0.616], ["O", 0.8673, 0.8727, 0.501], ["O", 0.6784, 0.6399, 0.8507], ["O", 0.5039, 0.7742, 0.7335], ["O", 0.5529, 0.9624, 0.5729], ["O", 0.796, 0.9713, 0.7989], ["O", 0.7697, 0.2268, 0.8863], ["Zr", 0.3787, 0.952, 0.5633], ["O", 0.5565, 0.2509, 0.9456], ["Zr", 0.0973, 0.309, 0.6689], ["O", 0.8675, 0.817, 0.8643], ["O", 0.4022, 0.1506, 0.6612], ["O", 0.3627, 0.2564, 0.8871], ["O", 0.6051, 0.1018, 0.4961], ["O", 0.7129, 0.0276, 0.9591], ["Zr", 0.6652, 0.3443, 0.8478], ["O", 0.1909, 0.1189, 0.8524], ["O", 0.0469, 0.4359, 0.8925], ["O", 0.7467, 0.7742, 0.5564], ["Hf", 0.4145, 0.1892, 0.8322], ["O", 0.1972, 0.0465, 0.6814], ["O", 0.3987, 0.0114, 0.7288], ["O", 0.4205, 0.1253, 0.5599], ["O", 0.5426, 0.8523, 0.8353], ["O", 0.5688, 0.7505, 0.6176], ["O", 0.8874, 0.9725, 0.7065], ["O", 0.3905, 0.0309, 0.8166], ["O", 0.7047, 0.4606, 0.5742], ["Zr", 0.8442, 0.1456, 0.6413], ["O", 0.8118, 0.4357, 0.8605], ["O", 0.7253, 0.9995, 0.8745], ["O", 0.786, 0.2073, 0.7955], ["Zr", 0.7964, 0.5804, 0.809], ["Zr", 0.631, 0.6266, 0.9126], ["Hf", 0.9065, 0.8629, 0.5677], ["Zr", 0.291, 0.1515, 0.7239], ["O", 0.4068, 0.479, 0.7429], ["O", 0.8741, 0.5144, 0.7521], ["O", 0.1799, 0.4831, 0.8157], ["O", 0.6097, 0.9978, 0.7511], ["O", 0.8709, 0.1875, 0.7117], ["O", 0.1851, 0.0416, 0.9544], ["O", 0.4479, 0.2197, 0.7411], ["O", 0.5293, 0.9347, 0.6635], ["Zr", 0.8612, 0.3709, 0.5679], ["Zr", 0.362, 0.6687, 0.5842], ["O", 0.1441, 0.1785, 0.5234], ["O", 0.0243, 0.2285, 0.9425], ["O", 0.7188, 0.5638, 0.9583], ["O", 0.9246, 0.0319, 0.903], ["O", 0.2177, 0.5865, 0.5743], ["Zr", 0.8503, 0.0961, 0.8435], ["Zr", 0.041, 0.0602, 0.7199], ["O", 0.5769, 0.4467, 0.8926], ["O", 0.3127, 0.8335, 0.7831], ["O", 0.9887, 0.7225, 0.564], ["O", 0.756, 0.0498, 0.5899], ["O", 0.5583, 0.264, 0.602], ["O", 0.7024, 0.0595, 0.6698], ["Hf", 0.4272, 0.3841, 0.9173], ["Hf", 0.657, 0.6354, 0.5788], ["Zr", 0.9434, 0.8291, 0.6732], ["O", 0.4949, 0.0232, 0.9094], ["O", 0.8525, 0.88, 0.9916], ["Hf", 0.057, 0.6092, 0.6039], ["O", 0.7837, 0.3, 0.6291], ["Hf", 0.6456, 0.3963, 0.6344], ["O", 0.9609, 0.3939, 0.693], ["Zr", 0.7685, 0.0666, 0.7456], ["Zr", 0.0892, 0.0902, 0.907], ["O", 0.3573, 0.409, 0.6116], ["O", 0.654, 0.2139, 0.7276], ["Zr", 0.0998, 0.2044, 0.8027], ["O", 0.0821, 0.882, 0.7113], ["Hf", 0.6301, 0.1172, 0.9129], ["O", 0.2856, 0.8122, 0.6938], ["O", 0.2726, 0.4703, 0.9398], ["O", 0.8745, 0.373, 0.9688], ["Zr", 0.5366, 0.0903, 0.7006], ["O", 0.1031, 0.9298, 0.8754], ["O", 0.1875, 0.0579, 0.7692], ["O", 0.3926, 0.9385, 0.4964], ["O", 0.2295, 0.007, 0.5919]]}, "structure_after_r2scan": {"lattice_angstrom": [[11.814, 0.0, 0.0], [0.0, 11.814, 0.0], [0.0, 0.0, 30.686]], "sites_fractional": [["Ga", 0.9687, 0.9647, 0.4811], ["Ga", 0.2327, 0.2516, 0.4815], ["Ga", 0.991, 0.4651, 0.4851], ["Ga", 0.2911, 0.8086, 0.4797], ["Ga", 0.5026, 0.0026, 0.4647], ["Ga", 0.7529, 0.2764, 0.4798], ["Ga", 0.5312, 0.5469, 0.4901], ["Ga", 0.7421, 0.7589, 0.4896], ["As", 0.1184, 0.3707, 0.4323], ["Sb", 0.367, 0.1412, 0.4289], ["As", 0.1257, 0.8801, 0.4361], ["Sb", 0.3754, 0.6327, 0.4379], ["As", 0.6185, 0.3897, 0.4374], ["Sb", 0.8692, 0.1247, 0.4362], ["As", 0.6282, 0.8661, 0.4316], ["Sb", 0.8828, 0.6283, 0.4414], ["Ga", 0.0046, 0.2439, 0.385], ["Ga", 0.2378, 0.004, 0.385], ["Ga", 0.011, 0.7462, 0.3877], ["Ga", 0.2386, 0.4998, 0.3869], ["Ga", 0.5138, 0.2598, 0.3855], ["Ga", 0.7405, 0.9999, 0.3854], ["Ga", 0.5099, 0.7462, 0.3844], ["Ga", 0.7475, 0.5068, 0.3889], ["As", 0.125, 0.125, 0.3369], ["Sb", 0.375, 0.375, 0.3369], ["As", 0.125, 0.625, 0.3369], ["Sb", 0.375, 0.875, 0.3369], ["As", 0.625, 0.125, 0.3369], ["Sb", 0.875, 0.375, 0.3369], ["As", 0.625, 0.625, 0.3369], ["Sb", 0.875, 0.875, 0.3369], ["Ga", 0.0087, 0.0, 0.2887], ["Ga", 0.2413, 0.25, 0.2887], ["Ga", 0.0087, 0.5, 0.2887], ["Ga", 0.2413, 0.75, 0.2887], ["Ga", 0.5087, 0.0, 0.2887], ["Ga", 0.7413, 0.25, 0.2887], ["Ga", 0.5087, 0.5, 0.2887], ["Ga", 0.7413, 0.75, 0.2887], ["As", 0.125, 0.375, 0.2406], ["Sb", 0.375, 0.125, 0.2406], ["As", 0.125, 0.875, 0.2406], ["Sb", 0.375, 0.625, 0.2406], ["As", 0.625, 0.375, 0.2406], ["Sb", 0.875, 0.125, 0.2406], ["As", 0.625, 0.875, 0.2406], ["Sb", 0.875, 0.625, 0.2406], ["Ga", 0.0087, 0.25, 0.1925], ["Ga", 0.2413, 0.0, 0.1925], ["Ga", 0.0087, 0.75, 0.1925], ["Ga", 0.2413, 0.5, 0.1925], ["Ga", 0.5087, 0.25, 0.1925], ["Ga", 0.7413, 0.0, 0.1925], ["Ga", 0.5087, 0.75, 0.1925], ["Ga", 0.7413, 0.5, 0.1925], ["As", 0.125, 0.125, 0.1444], ["Sb", 0.375, 0.375, 0.1444], ["As", 0.125, 0.625, 0.1444], ["Sb", 0.375, 0.875, 0.1444], ["As", 0.625, 0.125, 0.1444], ["Sb", 0.875, 0.375, 0.1444], ["As", 0.625, 0.625, 0.1444], ["Sb", 0.875, 0.875, 0.1444], ["Ga", 0.0143, 0.9997, 0.0946], ["Ga", 0.2441, 0.2418, 0.0936], ["Ga", 0.0141, 0.5006, 0.0945], ["Ga", 0.236, 0.7494, 0.0947], ["Ga", 0.5069, 0.9998, 0.0957], ["Ga", 0.7424, 0.2483, 0.098], ["Ga", 0.5121, 0.5012, 0.0952], ["Ga", 0.7428, 0.7423, 0.094], ["As", 0.1223, 0.3656, 0.0442], ["Sb", 0.3802, 0.119, 0.0426], ["As", 0.1282, 0.8749, 0.0434], ["Sb", 0.3651, 0.6169, 0.0464], ["As", 0.638, 0.3764, 0.0494], ["Sb", 0.8754, 0.1283, 0.0491], ["As", 0.6062, 0.8579, 0.0492], ["Sb", 0.8874, 0.6249, 0.0434], ["Ga", 0.975, 0.2718, 0.9961], ["Ga", 0.2691, 0.9713, 0.9927], ["Ga", 0.9771, 0.7882, 0.9938], ["Ga", 0.2728, 0.455, 0.9993], ["Ga", 0.5087, 0.269, 0.003], ["Ga", 0.7429, 0.9791, 0.0144], ["Ga", 0.4597, 0.7607, 0.9947], ["Ga", 0.7765, 0.4717, 0.9992], ["O", 0.1403, 0.6049, 0.7442], ["Zr", 0.9043, 0.3308, 0.9004], ["O", 0.1057, 0.2155, 0.7275], ["Zr", 0.0257, 0.7722, 0.8658], ["O", 0.339, 0.8329, 0.6163], ["O", 0.7288, 0.2438, 0.5383], ["O", 0.4082, 0.3805, 0.9843], ["O", 0.9168, 0.6547, 0.6807], ["O", 0.2632, 0.294, 0.6818], ["O", 0.493, 0.3871, 0.6732], ["O", 0.006, 0.1391, 0.6537], ["Zr", 0.3257, 0.421, 0.798], ["Zr", 0.1994, 0.406, 0.5694], ["O", 0.2708, 0.2566, 0.7916], ["O", 0.301, 0.7816, 0.5397], ["O", 0.7074, 0.3981, 0.698], ["O", 0.9801, 0.2076, 0.8571], ["O", 0.5602, 0.1864, 0.8534], ["O", 0.9677, 0.0869, 0.7834], ["O", 0.9957, 0.9846, 0.5408], ["Zr", 0.3269, 0.4566, 0.6717], ["Zr", 0.4605, 0.8921, 0.7757], ["Zr", 0.3739, 0.2269, 0.6107], ["Zr", 0.7081, 0.8229, 0.8325], ["O", 0.1016, 0.7327, 0.6437], ["O", 0.671, 0.7942, 0.9087], ["O", 0.4794, 0.3362, 0.8052], ["O", 0.6798, 0.4113, 0.7838], ["Zr", 0.5474, 0.3444, 0.7373], ["Zr", 0.8139, 0.8943, 0.9236], ["O", 0.9689, 0.7878, 0.9333], ["O", 0.657, 0.6273, 0.5068], ["Zr", 0.0808, 0.1131, 0.5717], ["O", 0.0366, 0.45, 0.546], ["O", 0.1434, 0.6623, 0.8838], ["O", 0.2867, 0.3583, 0.5201], ["Zr", 0.826, 0.3181, 0.7464], ["Zr", 0.4538, 0.8592, 0.9], ["Zr", 0.8374, 0.5113, 0.6753], ["Zr", 0.1763, 0.5055, 0.8829], ["O", 0.3698, 0.6156, 0.6499], ["O", 0.4839, 0.5839, 0.5532], ["O", 0.1451, 0.4579, 0.643], ["O", 0.8031, 0.8334, 0.6315], ["O", 0.1787, 0.2502, 0.6021], ["O", 0.8641, 0.3803, 0.5008], ["O", 0.9782, 0.3375, 0.7813], ["Zr", 0.2179, 0.9417, 0.8276], ["Zr", 0.6103, 0.1279, 0.5578], ["Zr", 0.4379, 0.7705, 0.6757], ["O", 0.3116, 0.858, 0.8726], ["O", 0.3767, 0.8738, 0.9685], ["Zr", 0.0282, 0.5077, 0.7761], ["O", 0.0059, 0.9177, 0.6232], ["O", 0.4841, 0.6977, 0.9374], ["O", 0.9515, 0.6023, 0.8199], ["O", 0.3465, 0.4752, 0.8607], ["Hf", 0.1833, 0.8915, 0.6456], ["O", 0.095, 0.815, 0.8038], ["O", 0.7549, 0.7226, 0.7822], ["Hf", 0.1744, 0.769, 0.7473], ["Zr", 0.6472, 0.9019, 0.6202], ["O", 0.938, 0.2171, 0.5825], ["O", 0.6883, 0.5588, 0.6406], ["O", 0.9116, 0.4915, 0.6143], ["O", 0.8593, 0.8632, 0.5024], ["O", 0.6736, 0.6362, 0.8499], ["O", 0.4896, 0.759, 0.7353], ["O", 0.5382, 0.963, 0.5751], ["O", 0.7884, 0.9633, 0.7992], ["O", 0.7571, 0.2195, 0.8849], ["Zr", 0.3658, 0.9516, 0.5635], ["O", 0.5475, 0.2476, 0.9447], ["Zr", 0.0891, 0.2948, 0.6666], ["O", 0.8592, 0.8111, 0.8632], ["O", 0.3991, 0.1201, 0.6577], ["O", 0.3468, 0.2514, 0.889], ["O", 0.5945, 0.0932, 0.4973], ["O", 0.7042, 0.0232, 0.9585], ["Zr", 0.6515, 0.3367, 0.8453], ["O", 0.1839, 0.1146, 0.8512], ["O", 0.0294, 0.4346, 0.8943], ["O", 0.7281, 0.7772, 0.5581], ["Hf", 0.3961, 0.1806, 0.8344], ["O", 0.1851, 0.0384, 0.6807], ["O", 0.3905, 0.9994, 0.7288], ["O", 0.3999, 0.1248, 0.5602], ["O", 0.5344, 0.844, 0.8351], ["O", 0.5501, 0.7384, 0.615], ["O", 0.877, 0.9592, 0.7081], ["O", 0.3806, 0.0235, 0.816], ["O", 0.6933, 0.4539, 0.5726], ["Zr", 0.8341, 0.1369, 0.6395], ["O", 0.7975, 0.4273, 0.8583], ["O", 0.7146, 0.9938, 0.874], ["O", 0.7742, 0.1988, 0.795], ["Zr", 0.7825, 0.5707, 0.8057], ["Zr", 0.6232, 0.6201, 0.9116], ["Hf", 0.8917, 0.8579, 0.5697], ["Zr", 0.2827, 0.1374, 0.7221], ["O", 0.3795, 0.4642, 0.7384], ["O", 0.8617, 0.5048, 0.7484], ["O", 0.1598, 0.4521, 0.8155], ["O", 0.6018, 0.9845, 0.751], ["O", 0.8604, 0.1745, 0.7106], ["O", 0.1789, 0.0374, 0.9529], ["O", 0.4389, 0.211, 0.7342], ["O", 0.5297, 0.9148, 0.6666], ["Zr", 0.8535, 0.3644, 0.5674], ["Zr", 0.356, 0.6674, 0.584], ["O", 0.1377, 0.1683, 0.5172], ["O", 0.014, 0.2224, 0.9415], ["O", 0.7106, 0.5577, 0.9572], ["O", 0.916, 0.0258, 0.9019], ["O", 0.2071, 0.5852, 0.5762], ["Zr", 0.8403, 0.0903, 0.8431], ["Zr", 0.0298, 0.052, 0.7197], ["O", 0.5645, 0.4419, 0.8899], ["O", 0.3016, 0.8263, 0.7834], ["O", 0.9684, 0.7125, 0.5707], ["O", 0.7513, 0.0355, 0.5884], ["O", 0.5473, 0.2549, 0.6015], ["O", 0.6925, 0.0529, 0.6679], ["Hf", 0.4165, 0.3803, 0.9164], ["Hf", 0.6462, 0.6297, 0.5776], ["Zr", 0.9359, 0.82, 0.6726], ["O", 0.4835, 0.0188, 0.9083], ["O", 0.8472, 0.8784, 0.9904], ["Hf", 0.0505, 0.6028, 0.6081], ["O", 0.7701, 0.2898, 0.6271], ["Hf", 0.6322, 0.3887, 0.6325], ["O", 0.9512, 0.3775, 0.6911], ["Zr", 0.7596, 0.0552, 0.7455], ["Zr", 0.0809, 0.0859, 0.9062], ["O", 0.3502, 0.4031, 0.6075], ["O", 0.6455, 0.205, 0.7282], ["Zr", 0.0897, 0.2, 0.8009], ["O", 0.0721, 0.8731, 0.7114], ["Hf", 0.6196, 0.1118, 0.9124], ["O", 0.2768, 0.8068, 0.6945], ["O", 0.2619, 0.4652, 0.9386], ["O", 0.8652, 0.3671, 0.9682], ["Zr", 0.5304, 0.0774, 0.7], ["O", 0.0951, 0.9247, 0.8749], ["O", 0.1743, 0.0497, 0.7681], ["O", 0.3853, 0.9328, 0.497], ["O", 0.2114, 0.999, 0.5906]]}, "definitions": "The barrier for holes is the channel's valence edge less the insulator's, and that for electrons is the insulator's conduction edge less the channel's. By our own rule, the glass's valence edge passes over one filled level for every 20 anions, which in oxides usually puts it 0.2 to 0.7 eV under the highest, and with nitrogen can put it further. Its conduction edge passes over up to as many empty levels that are spread over fewer than ten atoms.", "run_times": ["r²SCAN and HSE06 on the channel's crystal in our DFT code (8 atoms): 91 s on 16 vCPUs (AMD EPYC).", "melt, quench and vibrations of the glass with PET-MAD, 6 runs (105 atoms): 776 to 2,480 s each on 4 vCPUs (AMD EPYC, Intel Xeon).", "r²SCAN relaxation of the glass in our DFT code, 6 runs (105 atoms): 126 to 591 s each on 16 vCPUs (AMD EPYC, Intel Xeon).", "levels of the glass in our DFT code, once with HSE06 and twice with dielectric-dependent PBE0, 6 runs (105 atoms): 230 to 538 s each on 16 vCPUs (AMD EPYC, Intel Xeon).", "melt and quench of the insulator on the channel with PET-MAD, 10 runs (235 atoms): 645 to 1,316 s each on 16 vCPUs (AMD EPYC, Intel Xeon).", "r²SCAN relaxation of the stack in our DFT code, 10 runs (235 atoms): 306 to 740 s each on 16 vCPUs (AMD EPYC, Intel Xeon)."]}